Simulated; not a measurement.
{"formula": "CaBi2O4", "space_group": "C2/c", "property": "point defect", "of": {"defect": "interstitial Ca"}, "method": {"name": "r²SCAN supercell at one k-point, searched from several starting structures in PBEsol, relaxed in VASP, given its energies by single points in our DFT code, corrected for its size, and set against HSE06's band edges", "program": "VASP 6.6.1 for the supercells' structures, with our DFT code for their energies, our DFT code for the band edges and the permittivity, and pydefect 0.10.1 for the correction", "known_error": "This sort of defect wasn't checked systematically, but donors' levels deeper than 0.1 eV were 0.4 eV from measured ones on average, and anion vacancies' 0.6 eV; formation energies were 0.5 eV off for Schottky and Frenkel pairs, nearly all in halides, and a like calculation of neutral oxygen vacancies was 0.8 eV off. All those tests but the oxygen vacancies' had VASP's energies for the supercells, and not our DFT code's. The cells weren't relaxed again in our DFT code, which would usually change the energies only slightly. A capture's relaxation and emission peak are more sensitive to that."}, "notes": ["Charges from +2 to 0 were calculated, in a supercell of 56 atoms whose images lie 10.2 Å apart. There, at one mean-value k-point, away from Γ, VASP relaxed seven defect structures with PBEsol, and then, with r²SCAN, the best at each charge that the defect held. A relaxation stops, often at its first step in the second functional, once it is predicted to gain under 4 meV more in the first or 8 meV in the second, and that gain is counted. One that runs out of steps may have up to 50 meV left. The size correction (after Kumagai and Oba) uses a static permittivity of 8 to 23 by axis.", "Only its likeliest places were calculated, so a lower one may have been missed. Only the nearest neighbours are listed, so longer bonds may be left out. In such a compound of Bi, HSE06's gap may be too wide as well as too narrow, and the levels' depths err with it. The edges' error also passes into the formation energies of charged states, and of those with a shallow or localised carrier.", "The remaining notes are on the crystal's structure and ground state.", "With spin–orbit coupling a gap in r²SCAN is usually too narrow, so it needn't be nearer the real one than the gap without."], "caution": "Some of these results are doubtful; see the notes after them.", "structure": {"cell": {"a": 16.814, "b": 11.64, "c": 12.342, "beta": 125.02}, "sites": [["Ca", "8f", 0.0469, 0.1007, 0.4188], ["Ca", "8f", 0.2066, 0.2129, 0.3365], ["Bi", "8f", 0.0624, 0.4065, 0.4395], ["Bi", "8f", 0.0844, 0.26, 0.9888], ["Bi", "8f", 0.1472, 0.0976, 0.7683], ["Bi", "8f", 0.1911, 0.4618, 0.7844], ["O", "8f", 0.004, 0.1069, 0.9242], ["O", "8f", 0.0597, 0.3657, 0.6054], ["O", "8f", 0.0644, 0.2834, 0.1392], ["O", "8f", 0.1019, 0.062, 0.2844], ["O", "8f", 0.1452, 0.2722, 0.4532], ["O", "8f", 0.1873, 0.0826, 0.6356], ["O", "8f", 0.2002, 0.4899, 0.6216], ["O", "8f", 0.2239, 0.1844, 0.1595]], "relaxed_in": "r²SCAN", "starting_structure": "a calculated one from the Materials Project"}, "values": {"host_band_gap_eV": 3.67, "stable_charges": null, "transition_levels": [{"charges": "+2/0", "above_valence_band_eV": null, "below_conduction_band_eV": null}], "formation_energy_with_fermi_level_at_valence_band_top_eV": {"+2": -1.94, "+1": 1.45, "0": 4.49}, "formation_energy_with_fermi_level_in_mid_gap_eV": 1.73, "growth_for_these_energies": {"favours_the_defect": "most", "chemical_potentials_from_elements_at_0_K_eV": {"Ca": -4.21}, "in_equilibrium_with": ["elemental Bi", "solid CaO from the Materials Project"]}, "opposite_growth": {"chemical_potentials_from_elements_at_0_K_eV": {"Ca": -5.61}, "in_equilibrium_with": ["O₂ gas at 1000 K and 1 bar", "solid Bi₂O₃ from the Materials Project"], "adds_to_formation_energy_eV": 1.4}, "capture_of_a_carrier": {"charge_before": 0, "captures": "hole", "zero_phonon_line_eV": 3.03, "relaxation_energy_eV": null, "mean_phonon_energy_meV": null, "huang_rhys_factor": null, "classical_barrier_to_nonradiative_capture_eV": null, "emission_peak_if_radiative_eV": null, "emission_width_at_300_K_eV": null}}, "ground_state": {"method": "r²SCAN", "program": "our DFT code", "energy_above_hull_meV_per_atom": 0, "magnetic_order": "none"}, "notes_on_the_results": {"notes": ["Aligned by the mean electrostatic potential, HSE06's valence-band top lies 0.49 eV below r²SCAN's, and its conduction-band bottom 0.18 eV above r²SCAN's, whose gap is 2.99 eV with the supercell's settings. These values leave out spin–orbit coupling, which narrows the ground state's gap by 0.12 eV. Unless it is said below, a deep level stays put while those edges move, so its depth changes by that edge's shift.", "The formation energies and levels are from single points in our DFT code with r²SCAN, at the same k-point, on the structures that VASP relaxed: the perfect cell's and the defect's at charges of +2, +1 and 0. The elements' energies are our DFT code's too, as the chemical potentials are. The structures, the spins, the orbitals that decide which states count and the relaxation that follows a capture are VASP's. So are r²SCAN's own gap and band edges above, and the energy by which the perfect crystal traps a carrier, which therefore compares only roughly with the energies here.", "At a charge of +2, it has 6 O at 2.27 to 2.35 Å. At a charge of 0, it has 6 O at 2.25 to 2.37 Å.", "From its element at 0 K, whatever else that would form, it costs 4.21 eV less.", "At a charge of 0 the defect can capture a hole from the valence-band top, which frees 3.03 eV. The energy that the atoms then give to phonons is too sensitive to the small forces that were left on the initial structure, so it isn't given, and nor is what follows from it. Any error in HSE06's gap passes into these energies. This capture is at the level (+1/0), 3.03 eV above the valence-band top and 0.64 eV below the conduction-band bottom. That isn't among the levels above, since the state at a charge of +1 misses being stable by 0.18 eV where it comes nearest. In that state, with one unpaired electron and 40% of the atoms' spin on four Bi, it has 6 O at 2.27 to 2.36 Å. The hole is taken from its band's edge, though by this method it first traps itself in this crystal, by 0.61 eV, which would lower the zero-phonon line by as much.", "No run was made at a negative charge, since the search stops where PBEsol shows no level of the defect's own for more electrons, so such a state isn't ruled out.", "This method gives each carrier all of its band edge's move from r²SCAN to HSE06, or none of it, though a carrier may really take a part. Carriers in a wide orbital are given all of it, which raises the calculated state by 0.2 eV at a charge of +1, and may be too much. That leaves the list of stable charges and the level (+2/0) unsettled.", "These numbers aren't settled, and are only for information. The charges that came out stable are +2 and 0. Counted from the valence-band top, the runs put the level (+2/0) at 3.21 eV.", "O₂ is taken as no richer than at 1000 K and 1 bar, and all else is at 0 K. With the Fermi level less than 0.97 eV above the valence-band top its energy is below zero, so it would form until it had pushed the Fermi level back.", "The remaining notes are on the crystal's structure and ground state.", "Learned potentials relaxed some other structures of this formula and put them higher, and DFT didn't calculate them, so one may still be lower.", "The ground state's band edges weren't searched for again with spin–orbit coupling, so its gap with that may be too wide.", "Without spin–orbit coupling, a wide gap in r²SCAN of an oxide of Bi is typically within about 10% of the measured edge of absorption."]}, "run_times": {"this_property": ["Our DFT code, r²SCAN single point (56 atoms, 12 k-points): 10 s on 16 vCPUs (AMD EPYC).", "Our DFT code, r²SCAN single point, 4 runs (1 k-point): from 11 s (56 atoms) to 72 s (57 atoms, spin-polarised, charged cell) on 4 vCPUs (Intel Xeon), summing to 2.5 min.", "Our DFT code, HSE06 single point with band energies (56 atoms, 9 k-points, bands at 1 k-point): 4.9 min on 32 vCPUs (AMD EPYC).", "Our DFT code, r²SCAN single point with band energies (56 atoms, 3×3×3 k-mesh, bands at 4 k-points): 23 s on 16 vCPUs (AMD EPYC).", "Our DFT code, r²SCAN DFPT Γ-point phonons, permittivity and Born charges with their ground state (56 atoms, 12 k-points, further k-points of its own for the field's response): 6.2 min on 16 vCPUs (AMD EPYC).", "pydefect, finite-size charge corrections, 11 runs: 2 to 3 s each on 4 vCPUs (AMD EPYC), summing to 24 s.", "Its runs, timed or not, include those on the perfect crystal, and any on an element, but not those behind its hull of competing phases."]}}